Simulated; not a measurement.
{"formula": "CeMn2I8", "space_group": "C2/m", "property": "Bader charges", "method": {"name": "r²SCAN+U+rVV10 (U = 1.7 eV on Mn), with Bader's analysis of the density", "program": "our DFT code", "known_error": "In our tests on over 100 crystals, our DFT code's and VASP's mean charges of an element differed by 0.01 e in the median, and by about 0.3 e at most, in perchlorates, where our DFT code's match a calculation with all the electrons."}, "notes": ["Sites are numbered by element in the order of the structure's list, and are given only where an element's atoms differ by 0.05 e or more.", "A Bader charge is not an oxidation state: in a salt it's usually smaller, and in an alloy it also counts how the atoms share the space.", "Our own script averages the atoms' charges, and gives any maximum of the density on a bond between two like atoms of a non-metal or metalloid to those atoms.", "The values leave out spin–orbit coupling.", "The remaining notes are on the crystal's structure and ground state.", "r²SCAN leaves the 4f electron of trivalent Ce at the Fermi level, which can make an insulator a metal. A partly filled 4f shell has several states in r²SCAN, and a calculation can end in one that is up to 0.1 eV per atom above the lowest.", "In our tests on five chlorides and bromides, the gap in r²SCAN with a U was up to 1.5 eV too narrow.", "With spin–orbit coupling a gap in r²SCAN+U+rVV10 is usually too narrow, so it needn't be nearer the real one than the gap without.", "r²SCAN+U+rVV10 can choose the wrong magnetic order, or give one to a crystal that really has none."], "caution": "The crystal's structure or ground state is in some doubt; see the notes after the results.", "values": {"mean_charges_e": {"Ce": 1.85, "Mn": 1.16, "I": -0.52}, "charges_of_unlike_sites_e": {"I1": -0.47, "I2": -0.56, "I3": -0.53}, "mean_basin_volumes_Å3": {"Ce": 20.4, "Mn": 16.1, "I": 52.6}}, "structure": {"cell": {"a": 11.775, "b": 11.582, "c": 8.075, "beta": 115.25}, "sites": [["Ce", "2a", 0, 0, 0], ["Mn", "4i", 0.3402, 0, 0.3728], ["I", "4i", 0.1313, 0, 0.7623], ["I", "4i", 0.474, 0, 0.7418], ["I", "8j", 0.1861, 0.1859, 0.2376]], "relaxed_in": "r²SCAN+U+rVV10 (U = 1.7 eV on Mn)", "starting_structure": "a calculated one from the Alexandria database"}, "ground_state": {"method": "r²SCAN+U+rVV10", "program": "our DFT code", "energy_above_hull_meV_per_atom": 106, "magnetic_order": "antiferromagnetic"}, "notes_on_the_results": {"notes": ["The basins leave out 5% of the cell, where the density is under 0.001 electrons per bohr³.", "The remaining notes are on the crystal's structure and ground state.", "The ground state's band edges weren't searched for again with spin–orbit coupling, so its gap with that may be too wide.", "Its Ce comes out tetravalent, with no moment, which is doubtful in a compound without N, O, F or Cl: in our tests Ce was trivalent in all 30 such compounds that had a gap and a measured structure, though most of their formulas ask for that. So the real crystal, if it exists, may have moments on Ce, and then a narrower gap or none, whatever the method's usual error."]}, "run_times": {"this_property": ["Our DFT code, r²SCAN+U+rVV10 single point with Bader charges (22 atoms, 50 k-points, spin-polarised): 3.5 min on 16 vCPUs (Intel Xeon)."]}}